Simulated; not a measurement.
{"formula": "Ca2Zn4Ga3Ge", "space_group": "P-4m2", "property": "electric field gradients and quadrupole couplings", "method": {"name": "r²SCAN", "program": "dft", "known_error": "In our tests on 74 crystals, 83 quadrupole couplings of various elements lay typically 10% from the measured ones, and within 25% four times in five, though small ones can be far off."}, "notes": ["The gradients are for atoms at rest. Vzz is the tensor's principal value of largest size. A coupling is the size of eQVzz/h, for the isotope's tabulated quadrupole moment Q (Stone, IAEA, INDC(NDS)-0833, 2021). A site's number counts its element's sites in the structure's order."], "caution": "Some of these results are doubtful; see the notes after them.", "values": {"sites": {"Ca": {"Vzz_1e21_V_per_m2": 1.22, "asymmetry": 0.4, "isotope": "43Ca", "quadrupole_coupling_size_MHz": 1.21, "highest_NQR_line_MHz": 0.254}, "Zn1": {"Vzz_1e21_V_per_m2": -2.16, "asymmetry": 0.0, "isotope": "67Zn", "quadrupole_coupling_size_MHz": 6.38, "highest_NQR_line_MHz": 1.91}, "Zn2": {"Vzz_1e21_V_per_m2": -2.05, "asymmetry": 0.0, "isotope": "67Zn", "quadrupole_coupling_size_MHz": 6.04, "highest_NQR_line_MHz": 1.81}, "Zn3": {"Vzz_1e21_V_per_m2": -2.98, "asymmetry": 0.33, "isotope": "67Zn", "quadrupole_coupling_size_MHz": 8.78, "highest_NQR_line_MHz": 2.58}, "Ga1": {"Vzz_1e21_V_per_m2": -6.96, "asymmetry": 0.0, "Vzz_axis": "along c", "isotope": "69Ga", "quadrupole_coupling_size_MHz": 28.8, "highest_NQR_line_MHz": 14.4}, "Ga2": {"Vzz_1e21_V_per_m2": -2.04, "asymmetry": 0.16, "Vzz_axis": "along c (towards a neighbouring Zn)", "isotope": "69Ga", "quadrupole_coupling_size_MHz": 8.44, "highest_NQR_line_MHz": 4.24}, "Ge": {"Vzz_1e21_V_per_m2": -7.73, "asymmetry": 0.0, "isotope": "73Ge", "quadrupole_coupling_size_MHz": 36.6, "highest_NQR_line_MHz": 6.1}}}, "structure": {"cell": {"a": 4.166, "c": 10.896}, "sites": [["Ca", "2g", 0, 0.5, 0.2457], ["Zn", "1a", 0, 0, 0], ["Zn", "1b", 0.5, 0.5, 0], ["Zn", "2g", 0, 0.5, 0.6405], ["Ga", "1c", 0.5, 0.5, 0.5], ["Ga", "2g", 0, 0.5, 0.8652], ["Ge", "1d", 0, 0, 0.5]], "relaxed_in": "r²SCAN", "starting_structure": "a calculated one from the Alexandria database"}, "ground_state": {"method": "r²SCAN", "program": "dft", "energy_above_hull_meV_per_atom": 48, "magnetic_order": "none"}, "notes_on_the_results": {"notes": ["By Löwdin's projections, Ga1's p orbital along the axis of Vzz holds 1.10 electrons, and the two across it 0.74 each on average; Ga2's p orbital along the axis of Vzz holds 1.11 electrons, and the two across it 1.06 each on average. These counts move charge from anions to cations, so they compare only between sites with like neighbours, and to about 0.03 electron. In our tests such counts followed large changes of a gradient, but not always those of about 10%.", "At Ca, Zn1, Zn2, Zn3 and Ge, a coarser mesh of k-points may change the gradient by up to a quarter, or by 0.04 × 10²¹ V/m² where it is small."]}, "run_times": {"this_property": ["r²SCAN single point with electric field gradients (10 atoms, 2,000 k-points): 26 s on 16 vCPUs (AMD EPYC).", "r²SCAN single point with electric field gradients (10 atoms, 968 k-points): 41 s on 4 vCPUs (AMD EPYC).", "r²SCAN single point (10 atoms, 432 k-points): 31 s on 4 vCPUs (AMD EPYC).", "Together these used 12 vCPU-minutes."]}}